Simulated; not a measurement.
{"material": "amorphous SiO₂/largely crystalline HfO₂ with an oxide layer of Pr, at 3.6×10¹⁴ cations/cm²", "family": "thinner and thicker dipole layers between amorphous silica and largely crystalline hafnia", "design": {"dopant": "Pr", "codopant": null, "share": 50, "cations": 4}, "added_cations_1e14_per_cm2": {"Pr": 3.63}, "method": "Learned potentials made this structure. NEP89 quenched the two films, and PET-MAD relaxed them, and then, with every mass set to 25 u, melted the middle of the stack at 5000 K, held it at 3200 K for 4.5 ps, cooled it to 1400 K in 9 ps and then to 100 K, and relaxed it. r²SCAN in our DFT code at 500 eV (PAW, Γ point, dipole correction) then relaxed it for up to 12 steps, towards 0.12 eV/Å. Atoms tagged 0 stayed where the potentials put them, and those tagged 2 moved as one body. The undoped stacks' and crystalline oxides' values were calculated beforehand in our DFT code, with the same PAW files. A threshold shift is the vacuum step of a blank, which is the same stack with a layer of HfO₂, less this stack's. The learned potential is poor for open 4f shells, so it melted La in place of Pr, and only the DFT relaxation tells the two apart. There Pr is trivalent, with its 4f electrons held in the core, so their levels are left out of the gap. The blank's layer has as many cations as this one. What HSE06 adds to the blank is taken from a blank with eight. No cell was tested for whether bonds still join the silica to the hafnia.", "check_against_measurements": "At this dose the method failed its check. With La, Al and Y, mean shifts from the blank were 0.165 V off, where predicting no shift gives 0.166, though the three came out in the measured order. From the stack with no layer, which wasn't the check's zero, they were 0.05 V off. The measured values were interpolated or scaled from other doses, and the other elements and quantities are unchecked at this one. No measured shift was compared for Pr.", "limits": "There is no silicon channel, gate metal or fixed charge, and the layer was put at the interface by hand. The potentials have no explicit long-range electrostatics. PET-MAD's energies favour large dipoles more than r²SCAN's do, so it probably exaggerates differences between layers. The slab's free faces can set its gap. The melt's height is fixed by an assumed volume for each oxide, which the added thickness mostly repeats.", "note": "This is one small glass. Its step scatters from glass to glass by 0.6 to 1.2 V, depending on the layer, so only the mean of many is a prediction. A state's shares are as our DFT code divides it among the atoms, and another division would give other shares.", "caution": "Some of these results are doubtful; see the notes after them.", "zero_of_the_shifts": "The blank only adds HfO₂ to HfO₂, which should shift nothing, yet its vacuum step lies 0.21 ± 0.05 V from that of the stack with no layer, for an unknown cause. So the zero of these shifts is unsure by about that much, and those from the blank were mostly more negative than the measured ones.", "threshold_shift_of_all_cells_V": {"mean": -0.309, "standard_error": 0.072, "cells": 127, "mean_from_the_stack_with_no_layer": -0.095}, "r2SCAN": {"vacuum_step_hafnia_less_silica_eV": -0.763, "slab_gap_eV": 4.087, "highest_filled_state_shares": {"O": 0.96, "Si": 0.0, "Hf": 0.04, "Pr": 0.0}, "lowest_empty_state_shares": {"O": 0.48, "Si": 0.01, "Hf": 0.49, "Pr": 0.02}, "threshold_shift_V": 0.1, "largest_force_left_eV_per_angstrom": 0.113, "dopants": {"Pr": {"effective_coordination_number": 5.43, "oxygen_bond_angstrom": 2.415, "share_of_its_oxygens_on_Si": 0.55, "share_of_its_oxygens_on_Hf": 0.45}}, "Si_O_Si_bridges": 40, "oxygens_on_one_Si": 16, "O_O_bonds": 0}, "structure_from_the_learned_potentials": {"cell_angstrom": [10.5, 10.5, 28.0], "elements": "O O O O O O O O O Si O O Si Si O Si Si Si O O O O O O O Si O O O O O Si O O O O O O O O O O Si Si Si O Si O O O Si O O O Si Si O O Si Si Si O Si O Si Si O O Si O Si Si O Hf O O Hf Hf Hf O O Hf Hf O O O O Hf O O O O Hf Hf Hf Hf Hf O O O O Hf Hf O O O Hf O Hf O O O Hf Hf O O Hf O O Hf O Hf O O O Hf Hf O O O O O O Hf O O O O O O O O O O O O Pr Pr O O O O Pr Pr", "tags": "0110111011010100010100100010011100100001110011011111110100010000010011112111221212211112112211111122211222221222112122222212122111112212221211111111111111", "positions_angstrom": [[2.528, 2.356, 7.885], [2.603, 8.536, 10.689], [8.934, 9.939, 11.1], [9.384, 2.866, 5.612], [4.848, 1.586, 13.533], [0.4, 3.821, 11.964], [10.416, 9.036, 13.321], [5.701, 1.542, 8.27], [4.778, 1.709, 10.65], [1.515, 7.525, 10.05], [9.777, 0.232, 5.881], [1.417, 6.137, 10.888], [1.121, 2.605, 8.658], [9.604, 10.214, 12.609], [4.651, 5.591, 5.342], [5.046, 5.304, 8.496], [5.757, 1.38, 6.657], [9.174, 8.95, 9.777], [10.267, 6.33, 7.697], [8.188, 10.293, 13.571], [6.161, 8.542, 7.999], [0.676, 4.146, 8.502], [4.25, 7.545, 12.433], [8.3, 8.687, 6.33], [2.06, 7.514, 8.483], [2.782, 2.344, 6.266], [2.418, 2.088, 12.336], [6.246, 7.569, 5.556], [6.214, 5.723, 7.464], [6.172, 8.6, 13.673], [0.028, 8.158, 10.125], [1.006, 5.352, 12.29], [2.756, 3.814, 5.578], [6.211, 10.37, 6.183], [3.981, 10.224, 12.08], [10.495, 1.789, 7.817], [9.468, 9.701, 8.336], [2.093, 6.323, 6.173], [4.251, 1.66, 6.044], [5.405, 8.938, 10.519], [1.052, 2.043, 10.163], [7.805, 8.023, 9.82], [6.706, 8.83, 6.502], [8.045, 3.649, 6.198], [4.003, 8.753, 11.415], [5.9, 7.924, 17.77], [3.29, 5.213, 6.161], [2.314, 5.251, 13.183], [10.369, 1.15, 12.397], [5.245, 6.592, 9.533], [3.431, 1.003, 12.985], [5.454, 4.035, 9.391], [7.918, 3.446, 13.68], [10.342, 6.115, 13.181], [1.117, 7.121, 7.211], [7.405, 9.181, 14.555], [1.428, 1.684, 5.617], [7.371, 4.934, 5.37], [9.78, 4.975, 8.463], [0.92, 2.271, 11.762], [6.162, 5.963, 5.859], [6.855, 2.518, 6.222], [9.676, 9.382, 6.765], [8.59, 4.231, 7.638], [10.389, 1.69, 6.185], [6.197, 7.932, 9.47], [3.717, 4.89, 7.691], [0.492, 8.458, 6.52], [5.609, 7.055, 13.222], [9.207, 5.254, 9.92], [5.749, 2.454, 9.63], [8.845, 3.169, 15.007], [3.694, 9.122, 22.658], [1.517, 3.047, 16.048], [8.682, 8.867, 18.195], [10.302, 2.762, 17.574], [1.945, 2.721, 22.228], [1.946, 7.97, 22.225], [2.228, 9.629, 15.538], [7.197, 6.681, 22.594], [2.358, 3.199, 17.993], [3.694, 5.306, 21.127], [5.445, 7.969, 22.226], [5.525, 4.021, 17.571], [8.024, 1.968, 15.756], [7.17, 2.434, 10.476], [7.471, 5.875, 18.171], [0.198, 0.057, 21.127], [0.43, 10.473, 18.848], [3.313, 3.645, 15.208], [0.193, 3.872, 22.651], [5.444, 9.437, 20.838], [2.007, 5.614, 18.125], [5.274, 5.956, 18.138], [5.342, 9.917, 17.566], [3.088, 5.721, 14.96], [0.184, 8.537, 17.955], [6.798, 0.37, 18.871], [0.196, 6.682, 22.594], [3.696, 1.432, 22.6], [1.946, 4.186, 20.836], [5.865, 2.343, 18.695], [10.415, 7.485, 14.685], [8.947, 9.44, 20.834], [1.947, 1.459, 20.646], [8.948, 6.711, 20.64], [8.945, 2.719, 22.221], [0.196, 9.124, 22.652], [9.079, 4.355, 17.957], [7.192, 3.87, 22.647], [5.442, 1.458, 20.64], [7.196, 1.43, 22.591], [7.86, 7.587, 17.056], [2.042, 1.322, 18.518], [5.445, 6.708, 20.642], [7.724, 2.957, 18.612], [5.443, 2.72, 22.221], [8.944, 4.189, 20.833], [8.951, 1.461, 20.638], [0.194, 5.305, 21.126], [1.948, 6.708, 20.643], [7.195, 0.054, 21.125], [0.152, 5.246, 18.928], [3.695, 3.873, 22.654], [3.962, 9.407, 16.31], [7.194, 5.306, 21.126], [3.695, 0.055, 21.131], [1.897, 0.994, 16.542], [8.67, 4.477, 16.012], [5.424, 1.43, 16.976], [3.71, 5.298, 19.142], [1.423, 5.114, 16.225], [1.948, 9.434, 20.834], [8.946, 7.972, 22.222], [3.768, 0.319, 18.88], [3.695, 6.681, 22.598], [0.195, 1.431, 22.598], [5.443, 4.187, 20.831], [1.936, 7.611, 14.885], [7.196, 9.122, 22.651], [1.843, 7.575, 18.042], [9.836, 6.991, 16.74], [3.815, 6.148, 16.831], [8.326, 7.886, 14.93], [6.682, 6.328, 12.304], [6.994, 9.643, 16.064], [5.658, 3.059, 15.288], [8.816, 0.898, 17.688], [5.062, 6.104, 14.422], [0.275, 9.326, 16.156], [10.441, 2.892, 14.8], [2.479, 0.239, 14.015], [7.965, 4.575, 11.607], [6.336, 0.641, 11.829]]}, "structure_after_r2SCAN": {"cell_angstrom": [10.5, 10.5, 28.0], "elements": "O O O O O O O O O Si O O Si Si O Si Si Si O O O O O O O Si O O O O O Si O O O O O O O O O O Si Si Si O Si O O O Si O O O Si Si O O Si Si Si O Si O Si Si O O Si O Si Si O Hf O O Hf Hf Hf O O Hf Hf O O O O Hf O O O O Hf Hf Hf Hf Hf O O O O Hf Hf O O O Hf O Hf O O O Hf Hf O O Hf O O Hf O Hf O O O Hf Hf O O O O O O Hf O O O O O O O O O O O O Pr Pr O O O O Pr Pr", "tags": "0110111011010100010100100010011100100001110011011111110100010000010011112111221212211112112211111122211222221222112122222212122111112212221211111111111111", "positions_angstrom": [[2.528, 2.356, 7.885], [2.642, 8.524, 10.699], [8.969, 9.965, 11.047], [9.384, 2.866, 5.612], [5.017, 1.571, 13.434], [0.474, 3.832, 11.907], [10.52, 9.059, 13.219], [5.701, 1.542, 8.27], [4.772, 1.715, 10.652], [1.543, 7.528, 10.046], [9.777, 0.232, 5.881], [1.466, 6.115, 10.817], [1.121, 2.605, 8.658], [9.697, 10.238, 12.537], [4.651, 5.591, 5.342], [5.046, 5.304, 8.496], [5.757, 1.38, 6.657], [9.204, 8.934, 9.764], [10.267, 6.33, 7.697], [8.28, 10.336, 13.471], [6.161, 8.542, 7.999], [0.676, 4.146, 8.502], [4.345, 7.547, 12.419], [8.3, 8.687, 6.33], [2.06, 7.514, 8.483], [2.782, 2.344, 6.266], [2.52, 2.132, 12.298], [6.246, 7.569, 5.556], [6.214, 5.723, 7.464], [6.351, 8.586, 13.546], [0.059, 8.162, 10.13], [1.103, 5.344, 12.232], [2.756, 3.814, 5.578], [6.211, 10.37, 6.183], [4.081, 10.221, 12.02], [10.495, 1.789, 7.817], [9.468, 9.701, 8.336], [2.093, 6.323, 6.173], [4.251, 1.66, 6.044], [5.462, 8.931, 10.499], [1.111, 2.026, 10.148], [7.841, 8.009, 9.784], [6.706, 8.83, 6.502], [8.045, 3.649, 6.198], [4.056, 8.741, 11.392], [6.149, 7.983, 17.632], [3.29, 5.213, 6.161], [2.456, 5.238, 13.056], [10.454, 1.168, 12.346], [5.231, 6.6, 9.515], [3.569, 1.045, 12.891], [5.475, 4.036, 9.386], [8.06, 3.488, 13.63], [10.496, 6.134, 13.144], [1.117, 7.121, 7.211], [7.567, 9.186, 14.447], [1.428, 1.684, 5.617], [7.371, 4.934, 5.37], [9.78, 4.975, 8.463], [1.01, 2.289, 11.743], [6.162, 5.963, 5.859], [6.855, 2.518, 6.222], [9.676, 9.382, 6.765], [8.59, 4.231, 7.638], [10.389, 1.69, 6.185], [6.233, 7.906, 9.458], [3.717, 4.89, 7.691], [0.492, 8.458, 6.52], [5.772, 7.053, 13.086], [9.229, 5.263, 9.916], [5.74, 2.446, 9.635], [9.073, 3.22, 14.906], [4.036, 9.232, 22.49], [1.752, 3.107, 15.885], [8.93, 9.003, 18.043], [10.613, 2.88, 17.41], [2.287, 2.832, 22.06], [2.288, 8.081, 22.058], [2.456, 9.656, 15.452], [7.539, 6.792, 22.427], [2.648, 3.302, 17.827], [4.036, 5.417, 20.96], [5.787, 8.08, 22.059], [5.839, 4.087, 17.36], [8.315, 2.002, 15.671], [7.178, 2.398, 10.458], [7.763, 5.951, 18.075], [0.54, 0.167, 20.959], [0.746, 10.561, 18.698], [3.561, 3.701, 15.057], [0.535, 3.982, 22.484], [5.786, 9.547, 20.67], [2.316, 5.69, 17.943], [5.555, 6.004, 17.932], [5.604, 9.996, 17.429], [3.309, 5.753, 14.784], [0.43, 8.59, 17.868], [7.103, 0.478, 18.704], [0.538, 6.793, 22.426], [4.038, 1.542, 22.432], [2.288, 4.296, 20.668], [6.19, 2.421, 18.525], [10.616, 7.522, 14.606], [9.289, 9.551, 20.666], [2.289, 1.57, 20.478], [9.29, 6.822, 20.472], [9.287, 2.83, 22.053], [0.538, 9.234, 22.484], [9.38, 4.467, 17.814], [7.534, 3.98, 22.48], [5.784, 1.568, 20.472], [7.538, 1.541, 22.423], [8.103, 7.683, 16.963], [2.36, 1.433, 18.364], [5.787, 6.819, 20.475], [8.044, 3.056, 18.464], [5.785, 2.831, 22.054], [9.286, 4.299, 20.665], [9.293, 1.571, 20.47], [0.536, 5.416, 20.958], [2.29, 6.818, 20.475], [7.537, 0.164, 20.958], [0.477, 5.354, 18.774], [4.037, 3.983, 22.486], [4.211, 9.482, 16.192], [7.536, 5.416, 20.958], [4.037, 0.165, 20.964], [2.16, 1.072, 16.406], [8.932, 4.548, 15.879], [5.682, 1.497, 16.825], [4.022, 5.403, 18.974], [1.666, 5.179, 16.059], [2.29, 9.545, 20.666], [9.288, 8.083, 22.055], [4.084, 0.424, 18.738], [4.037, 6.791, 22.43], [0.537, 1.541, 22.43], [5.785, 4.297, 20.664], [2.141, 7.662, 14.736], [7.538, 9.232, 22.483], [2.117, 7.668, 17.833], [10.066, 7.046, 16.655], [4.074, 6.194, 16.642], [8.514, 7.921, 14.836], [6.779, 6.371, 12.068], [7.168, 9.697, 15.926], [5.895, 3.083, 15.143], [9.144, 1.002, 17.609], [5.317, 6.043, 14.27], [0.509, 9.384, 16.07], [10.666, 2.964, 14.636], [2.625, 0.26, 13.919], [7.943, 4.49, 11.527], [6.403, 0.52, 11.736]]}, "notes_on_the_results": {"known_limit": "Where our DFT code holds a lanthanide's 4f shell in the core, it uses pslibrary's PAW files with an added f projector. That projector was set by agreement with VASP, so a repeat in VASP isn't wholly independent. "}, "run_times": ["melt and quench of 2 cells with the learned potential PET-MAD, 64 runs (154 atoms): 2,975 to 7,373 s each on 4 vCPUs (AMD EPYC, Intel Xeon).", "r²SCAN relaxation in our DFT code, 128 runs (154 atoms): 126 to 710 s each on 16 vCPUs (AMD EPYC, Intel Xeon).", "HSE06 single point in our DFT code, 4 runs (154 atoms): 412 to 942 s each on 16 vCPUs (AMD EPYC, Intel Xeon)."]}